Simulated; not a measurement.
{"formula": "V4O5F7", "space_group": "P1", "property": "relaxed structure and formation energy", "method": {"name": "r²SCAN+U (U = 1 eV on V)", "program": "dft", "known_error": "On oxides and halides with a U in our tests, it missed measured formation enthalpies by 0.03 eV per atom and volumes by 1% on average. Its competing phases and elements may have used any of our builds. Put on one zero, their energies agreed within 0.13 meV per atom in nine of ten, but about one magnetic run in fifty ended in another state."}, "notes": ["The hull is built from a list of measured and predicted phases of these elements, in the same method. Most of those were relaxed by a learned potential and then loosely by DFT, which in a few left the potential's cell as it was.", "The energies of the metals with a U, and of O₂, F₂ and Cl₂, each have a shift that is fitted to measured formation enthalpies.", "In our tests on fluorides of Cr and Co, the method favoured the metal's higher valence by about 0.2 eV per metal atom, which bears on the energy above the hull.", "A label such as V1 counts that element's sites, in the structure's order.", "The formation energy is relative to V's fitted energy, O₂'s fitted energy and F₂'s fitted energy.", "Its gap is called direct or indirect in the zone of the magnetic cell, which is twice as large as the crystal's primitive cell and folds its bands.", "In our tests on five chlorides and bromides, the gap in r²SCAN with a U was up to 1.5 eV too narrow. We have tested no fluoride, whose gap may be several eV too narrow.", "r²SCAN+U can choose the wrong magnetic order, or give one to a crystal that really has none.", "A U can give moments to a compound with one d electron that really has none, as it does the metal SrVO₃, and VO₂, whose ions really pair."], "caution": "Some of these results are doubtful; see the notes after them.", "structure": {"cell": {"a": 5.134, "b": 5.271, "c": 7.345, "alpha": 90.39, "beta": 90.31, "gamma": 90.04}, "sites": [["V", "1a", 0, 0, 0], ["V", "1a", 0.0198, 0.0082, 0.4866], ["V", "1a", 0.4593, 0.4995, 0.9986], ["V", "1a", 0.523, 0.4978, 0.5003], ["O", "1a", 0.0595, 0.9887, 0.2635], ["O", "1a", 0.1913, 0.2535, 0.5463], ["O", "1a", 0.2652, 0.7418, 0.9648], ["O", "1a", 0.1945, 0.2419, 0.9655], ["O", "1a", 0.7685, 0.6791, 0.4662], ["F", "1a", 0.2681, 0.76, 0.5583], ["F", "1a", 0.3872, 0.4812, 0.2571], ["F", "1a", 0.5816, 0.4459, 0.7557], ["F", "1a", 0.6893, 0.1711, 0.4623], ["F", "1a", 0.7704, 0.6907, 0.0471], ["F", "1a", 0.6879, 0.1916, 0.0488], ["F", "1a", 0.8903, 0.958, 0.7491]], "relaxed_in": "r²SCAN+U (U = 1 eV on V)", "before_relaxation": {"source": "a calculated one from the Materials Project", "space_group": "P1", "cell": {"a": 5.076, "b": 5.286, "c": 7.299, "alpha": 92.36, "beta": 90.34, "gamma": 90.06}, "sites": [["V", "1a", 0, 0, 0], ["V", "1a", 0.0127, 0.0235, 0.4865], ["V", "1a", 0.4459, 0.4995, 0.9948], ["V", "1a", 0.5147, 0.5132, 0.497], ["O", "1a", 0.0624, 0.9954, 0.2593], ["O", "1a", 0.1852, 0.2759, 0.5495], ["O", "1a", 0.2033, 0.7073, 0.9585], ["O", "1a", 0.2424, 0.2077, 0.9615], ["O", "1a", 0.7667, 0.6937, 0.4601], ["F", "1a", 0.266, 0.7821, 0.563], ["F", "1a", 0.3675, 0.4939, 0.2551], ["F", "1a", 0.5873, 0.4716, 0.7533], ["F", "1a", 0.6788, 0.1845, 0.4534], ["F", "1a", 0.7009, 0.7669, 0.0487], ["F", "1a", 0.7412, 0.2682, 0.0547], ["F", "1a", 0.8744, 0.9861, 0.7475]]}}, "values": {"formation_energy_eV_per_atom": -2.764, "energy_above_hull_meV_per_atom": 13, "band_gap_eV": 1.35, "gap_is_direct": false, "least_direct_gap_eV": 1.41, "density_g_per_cm3": 3.48, "volume_Å3_per_atom": 12.42, "magnetic_order": "antiferromagnetic", "kind_of_order_is_decided_in_this_method": false, "net_moment_μB_per_formula_unit": 0.0, "dimensions_of_bonding": 3, "is_polar": true, "nearest_neighbours_Å": {"V–O": 1.6, "V–F": 1.9}, "neighbours": {"V1": "3 O (1 at 1.64, 1 at 1.94 and 1 at 1.96 Å) and 3 F (1 at 1.93, 1 at 1.94 and 1 at 2.04 Å) [VO₃F₃ octahedron, uneven bonds, angles 82 to 97°]", "V2": "3 O (1 at 1.62, 1 at 1.66 and 1 at 2.17 Å, the nearest two 104° apart) and 3 F (1 at 1.90, 1 at 1.91 and 1 at 2.06 Å) [VO₃F₃ octahedron, uneven bonds, angles 76 to 104°]", "V3": "2 O at 1.64 and 1.93 Å and 4 F at 1.91 to 2.04 Å [VO₂F₄ octahedron, uneven bonds, angles 82 to 100°]", "V4": "2 O at 1.60 and 2.16 Å and 4 F (2 at 1.92, 1 at 1.94 and 1 at 1.95 Å) [VO₂F₄ octahedron, uneven bonds, angles 81 to 99°]", "O1, O2, O3, O4 and O5": "2 V (1 at 1.60 to 1.66 and 1 at 1.93 to 2.17 Å) (149 to 163° apart)", "F1, F2, F3, F4, F5, F6 and F7": "2 V at 1.90 to 2.06 Å (141 to 151° apart)"}, "shortest_distances_of_other_pairs_Å": {"V–V": 3.53}, "lowest_mixture_of_other_formulas": [{"formula": "VOF2", "space_group": "Cc", "share_of_atoms": 0.75, "formation_energy_eV_per_atom": -2.88, "structure_is_from": "our own calculations"}, {"formula": "VO2F", "space_group": "Cc", "share_of_atoms": 0.25, "formation_energy_eV_per_atom": -2.469, "structure_is_from": "the Materials Project"}], "energy_above_that_mixture_meV_per_atom": 13}, "notes_on_the_results": {"notes": ["DFT reaches this structure both by itself and after a learned potential has taken the relaxation's first steps. No distortion of lower symmetry was looked for, except any that an order of spins or orbitals brings, so the crystal may be unstable against one.", "The crystal's relaxation moved far from the starting structure.", "Through their 3 O and 3 F, V1 and V2 each share corners with 6 V (V–O/F–V 141 to 163°). Through their 2 O and 4 F, V3 and V4 each share corners with 6 V (V–O/F–V 141 to 162°).", "Another structure of this formula, one from the Materials Project in space group P1 too but with its atoms arranged differently, lies 8 meV per atom below the crystal. That structure has a formation energy of −2.772 eV per atom and 12.3 Å³ per atom, and is listed with 16 atoms in its primitive cell. On its own mesh of k-points, that structure's gap is 0.9 eV in r²SCAN+U (a full calculation may find another magnetic order, and a gap that differs by about 1 eV).", "The magnetic order is undecided, since the lowest states are too close to rank with confidence.", "The gap depends on the order: in r²SCAN+U and on the same k-points, another state, with a net moment of 1.0 μB per formula unit, has a gap that is 0.05 eV narrower.", "Occupations of the d shells' natural orbitals, out of 1 for each spin, with U = 1 eV on V: V1, majority 0.91, 0.36, 0.32, 0.28, 0.23 and minority 0.29, 0.23, 0.20, 0.19, 0.09; V2, majority 0.38, 0.36, 0.34, 0.28, 0.27 and minority 0.37, 0.33, 0.29, 0.27, 0.23; V3, majority 0.95, 0.36, 0.32, 0.28, 0.21 and minority 0.29, 0.21, 0.20, 0.19, 0.09; V4, majority 0.98, 0.35, 0.30, 0.29, 0.19 and minority 0.31, 0.22, 0.21, 0.18, 0.08.", "The electrons with a U may settle in several states, and this is the lowest that a search found in this cell."]}, "run_times": {"relaxation_and_ground_state": ["The learned potential PET-OMat, first guess at the structure, which DFT may not use (16 atoms): 16 s on 4 vCPUs (AMD EPYC).", "r²SCAN+U single point, 45 runs (spin-polarised): from 9 s (16 atoms, 60 k-points) to 70 s (32 atoms, 96 k-points) on 16 vCPUs (AMD EPYC), summing to 14 min.", "r²SCAN+U single point (16 atoms, 48 k-points, light settings): 15 s on 4 vCPUs (AMD EPYC).", "r²SCAN+U search for the lowest filling of the orbitals, 3 runs (spin-polarised, light settings): from 42 s (32 atoms, 9 k-points) to 55 s (16 atoms, 18 k-points) on 4 vCPUs (AMD EPYC), summing to 2.3 min.", "r²SCAN+U relaxation, 4 runs (spin-polarised): from 25 s (16 atoms, 48 k-points, 7 steps) to 45 s (32 atoms, 3×3×3 k-mesh, 7 steps) on 16 vCPUs (AMD EPYC), summing to 2.2 min.", "r²SCAN+U single point with band energies, 2 runs (32 atoms, 96 k-points, spin-polarised): 67 s (bands at 69 k-points) and 78 s (bands at 44 k-points) on 16 vCPUs (AMD EPYC).", "Together these used 5.2 vCPU-hours."]}}